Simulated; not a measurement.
{"formula": "Tl2Zr2SnSe6", "space_group": "C2/m", "property": "orbital make-up of the electronic states", "method": {"name": "r²SCAN+rVV10, with Löwdin's projections of the states", "program": "our DFT code", "known_error": "In our tests on 61 crystals, our DFT code and VASP agreed within 0.05 eV on a centre and 1 point on a share nine times in ten, but another choice of orbitals often changes a share by 10 to 60% of itself, and typically moves a centre by 0.1 eV, or by 0.3 for an early metal's d and 0.7 for a metal's p."}, "notes": ["Our DFT code projects the states on free atoms' orbitals, made orthogonal by Löwdin's method, and our own script averages over energy, so counts and shares are approximate.", "A shell's centre is the mean energy of the middle 80% of its filled states, over all its element's atoms, and its marks are the means around their 10% and 90% points. Its count includes its share of the bonds, so a formally empty shell has one too.", "Energies are from the valence-band top, and states are counted down to −17 eV. A shell may have gaps between its marks, so its centre is a mean and needn't be a level. Weight in a distant band can pull a mark far out, and the centre too.", "The shares of the highest filled and the lowest empty state are means over any states that are degenerate with them. Those within 0.3 eV can differ, since a flatter band nearby can outweigh that state.", "The rest of the states lies in shells that aren't named, such as most elements' outer s, or in no orbital, as between the atoms. Most metals' empty p shells aren't projected on, so their neighbours' counts and shares take in part of that weight.", "These states are calculated without spin–orbit coupling, which would split Se 4p, Sn 5p and Tl 6p.", "The remaining notes are on the crystal's structure and ground state.", "Without spin–orbit coupling, a narrow gap in r²SCAN+rVV10 of a compound of Sb, Te, Hg or Tl can be too wide as well as too narrow."], "structure": {"cell": {"a": 6.955, "b": 11.986, "c": 7.866, "beta": 105.72}, "sites": [["Tl", "4g", 0, 0.1583, 0], ["Zr", "4h", 0, 0.3334, 0.5], ["Sn", "2c", 0, 0, 0.5], ["Se", "4i", 0.2996, 0, 0.2965], ["Se", "8j", 0.2423, 0.1782, 0.7034]], "relaxed_in": "r²SCAN+rVV10", "starting_structure": "a calculated one from the Alexandria database"}, "values": {"filled_shells": {"Tl 6s": {"electrons_per_atom": 1.9, "centre_eV": -4.9, "lower_mark_eV": -6.4, "upper_mark_eV": -1.4}, "Tl 6p": {"electrons_per_atom": 0.9, "centre_eV": null, "lower_mark_eV": null, "upper_mark_eV": -1.6}, "Zr 4d": {"electrons_per_atom": 2.6, "centre_eV": null, "lower_mark_eV": null, "upper_mark_eV": -1.1}, "Sn 5s": {"electrons_per_atom": 1.9, "centre_eV": -5.41, "lower_mark_eV": -8.8, "upper_mark_eV": -0.4}, "Sn 5p": {"electrons_per_atom": 1.7, "centre_eV": null, "lower_mark_eV": null, "upper_mark_eV": -2.3}, "Se 4p": {"electrons_per_atom": 4.6, "centre_eV": -2.76, "lower_mark_eV": -4.8, "upper_mark_eV": -1.1}}, "shares_within_0.3_eV_of_the_valence_band_top_percent": {"Se 4p": 52, "Sn 5s": 21, "Zr 4d": 19, "Tl 6p": 3, "Tl 6s": 2, "the rest": 3}, "shares_within_0.3_eV_of_the_conduction_band_bottom_percent": {"Zr 4d": 77, "Se 4p": 11, "Tl 6p": 5, "Sn 5p": 1, "the rest": 5}, "shares_of_the_highest_filled_state_percent": {"Se 4p": 56, "Zr 4d": 19, "Sn 5s": 18, "Tl 6s": 4, "the rest": 2}, "shares_of_the_lowest_empty_state_percent": {"Zr 4d": 73, "Tl 6p": 10, "Se 4p": 10, "Sn 5p": 1, "the rest": 6}}, "ground_state": {"method": "r²SCAN+rVV10", "program": "our DFT code", "energy_above_hull_meV_per_atom": 7, "magnetic_order": "none"}, "notes_on_the_results": {"notes": ["Part of Tl 6p lies far down, among the s bands, which pull its lower mark down to −13.1 eV, and can pull its centre too, which comes out at −5.20 eV, so neither is given as a value.", "Part of Zr 4d lies far down, among the s bands, which pull its lower mark down to −9.4 eV, and can pull its centre too, which comes out at −3.22 eV, so neither is given as a value.", "Part of Sn 5p lies far down, among the s bands, which pull its lower mark down to −13.0 eV, and can pull its centre too, which comes out at −4.64 eV, so neither is given as a value."]}, "run_times": {"this_property": ["Our DFT code, r²SCAN+rVV10 single point with density of states (11 atoms, 100 k-points, 800-point k-mesh for the density of states): 33 s on 16 vCPUs (AMD EPYC)."]}}